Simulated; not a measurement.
{"formula": "ScZrZnGa", "space_group": "F-43m", "property": "optical response and colour of a metal", "method": {"name": "r²SCAN", "program": "dft", "known_error": "In our tests on 21 metals, its reflectance near 633 nm missed the measured one by 4 percentage points in the median, but by 19 to 28 in copper, TiN and AuAl₂, and in an earlier test by 38 in VN."}, "notes": ["The spectrum is that of independent particles, without local fields or spin–orbit coupling. The free electrons' damping isn't calculated, but taken as 0.1 eV. The transitions between bands are smeared by 0.1 eV, and their lifetimes, which would smooth peaks and dips, are left out.", "A reflectance is a flat surface's at normal incidence, and the colour is that of its mirror reflection in daylight. They and ε are means over polarisations. The film is free-standing and has that mean ε, and the sunlight is AM1.5G. The sphere is far smaller than the wavelength, and a value for a range is a mean over photon energy. The dip is the lowest clear local minimum from 390 to 750 nm, and its place is only rough.", "The lowest plasmon is taken as the first energy at which ε₁ rises through zero with an ε₂ under 2, or under 5 if that zero is sharp. The strongest peak of energy loss can lie far higher. Over 8 eV ε₁ often grazes zero, so the plasmon can be many eV wide, and another zero could have counted. Its energy hasn't been tested against measurement."], "values": {"unscreened_plasma_energy_of_free_electrons_eV": 2.51, "lowest_plasmon_eV": 14.64, "interband_onset_eV": null, "reflectance_percent": {"450 nm": 51, "550 nm": 53, "633 nm": 58, "650 nm": 58}, "permittivity_at_633_nm": {"ε1": -2.0, "ε2": 23}, "dip_in_reflectance": {"wavelength_nm": 510, "reflectance_percent": 48}, "interband_ε2": {"0.5 eV": 44, "0.75 eV": 34, "1 eV": 34, "1.25 eV": 39, "1.5 eV": 32, "2 eV": 23, "3 eV": 14, "5 eV": 6.0}, "plasmonic_quality_−ε1/ε2_at_633_nm": 0.09, "colour_CIELAB": {"L*": 78, "a*": 5, "b*": 3, "C*": 6}, "sunlight_absorbed_by_an_opaque_piece_percent": 43, "daylight_through_a_10_nm_film_percent": 25, "absorption_of_a_small_sphere_in_water_um2_per_um3": {"400 to 700 nm": 15, "700 to 1350 nm": 3.9}, "mean_interband_ε2_from_800_to_2500_nm": 36}, "structure": {"cell": {"a": 6.65}, "sites": [["Sc", "4a", 0, 0, 0], ["Zr", "4b", 0.5, 0.5, 0.5], ["Zn", "4c", 0.25, 0.25, 0.25], ["Ga", "4d", 0.75, 0.75, 0.75]], "relaxed_in": "r²SCAN", "starting_structure": "a calculated one from the Alexandria database"}, "ground_state": {"method": "r²SCAN", "program": "dft", "energy_above_hull_meV_per_atom": 86, "magnetic_order": "none"}, "notes_on_the_results": {"notes": ["The mean ε₁ first rises through zero at 0.34 eV, but with an ε₂ of 68 that is too damped to count as a plasmon. The lowest zero that is sharp, or has little loss, is the plasmon at 14.64 eV.", "Up to 8 eV, the mean ε₂ of the transitions between bands has local peaks of 40 at 1.2 eV, 15 at 3.7 eV and 11 at 6.8 eV. It is already over 1 at 0.3 eV, the lowest energy that is looked at, so no onset is given. A clear window, in which it stays under 1 just above the plasmon, is looked for only where the plasmon lies under 5 eV.", "The absorption of a small sphere of it in water has no strong, clear peak between 0.5 and 5 eV, but rises to 83 μm² per μm³ by 5 eV. The sphere's plasmon needs ε₁ near −3.5 and a small ε₂."]}, "run_times": {"this_property": ["r²SCAN single point with independent-particle optics (4 atoms, 9×9×9 k-mesh, 58 bands, k·p interpolation between the k-points): 16 s on 4 vCPUs (Intel Xeon)."]}}